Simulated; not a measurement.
{"formula": "C13H5ClO9Ru3", "space_group": "P-1", "property": "Bader charges", "method": {"name": "r²SCAN+rVV10, with Bader's analysis of the density", "program": "our DFT code", "known_error": "In our tests on over 100 crystals, our DFT code's and VASP's mean charges of an element differed by 0.01 e in the median, and by about 0.3 e at most, in perchlorates, where our DFT code's match a calculation with all the electrons."}, "notes": ["Sites are numbered by element in the order of the structure's list, and are given only where an element's atoms differ by 0.05 e or more.", "A Bader charge is not an oxidation state: in a salt it's usually smaller, and in an alloy it also counts how the atoms share the space.", "Our own script averages the atoms' charges, and gives any maximum of the density on a bond between two like atoms of a non-metal or metalloid to those atoms.", "The remaining notes are on the crystal's structure and ground state.", "In a crystal of molecules, the gap in r²SCAN+rVV10 was typically 35 to 45% narrower than by G₀W₀ in our tests."], "values": {"mean_charges_e": {"Ru": 0.81, "H": 0.06, "C": 0.65, "O": -1.19, "Cl": -0.53}, "charges_of_unlike_sites_e": {"Ru1": 0.87, "Ru2": 0.68, "Ru3": 0.87, "H1": 0.02, "H2": 0.08, "H3": 0.11, "H4": 0.03, "H5": 0.06, "C1": 0.99, "C2": 1.02, "C3": 1.05, "C4": 1.02, "C5": 1.01, "C6": 1.03, "C7": 1.0, "C8": 1.05, "C9": -0.22, "C10": 1.05, "C11": -0.42, "C12": 0.0, "C13": -0.11}, "mean_basin_volumes_Å3": {"Ru": 14.8, "H": 6.5, "C": 10.2, "O": 19.4, "Cl": 27.8}}, "structure": {"cell": {"a": 9.324, "b": 9.37, "c": 9.891, "alpha": 77.64, "beta": 86.82, "gamma": 85.61}, "sites": [["Ru", "2i", 0.1655, 0.1713, 0.1579], ["Ru", "2i", 0.2246, 0.2547, 0.4061], ["Ru", "2i", 0.3031, 0.516, 0.2138], ["H", "2i", 0.4082, 0.9278, 0.3369], ["H", "2i", 0.4135, 0.6222, 0.8503], ["H", "2i", 0.4335, 0.5726, 0.6816], ["H", "2i", 0.445, 0.9629, 0.6609], ["H", "2i", 0.4941, 1.0038, 0.8179], ["C", "2i", 0.0289, 0.327, 0.4143], ["C", "2i", 0.0389, 0.7749, 0.8658], ["C", "2i", 0.1079, 0.5955, 0.2135], ["C", "2i", 0.1288, 0.987, 0.2566], ["C", "2i", 0.1902, 0.0686, 0.5177], ["C", "2i", 0.2045, 0.1044, 0.9898], ["C", "2i", 0.2902, 0.3158, 0.5635], ["C", "2i", 0.3443, 0.591, 0.3656], ["C", "2i", 0.3636, 0.1584, 0.2489], ["C", "2i", 0.3893, 0.6811, 0.0969], ["C", "2i", 0.4108, 0.2853, 0.2758], ["C", "2i", 0.4639, 0.0222, 0.2799], ["C", "2i", 0.4812, 0.6185, 0.7583], ["O", "2i", 0.0081, 0.3559, 0.7933], ["O", "2i", 0.0874, 0.624, 0.581], ["O", "2i", 0.1097, 0.8701, 0.3164], ["O", "2i", 0.1597, 0.7466, 0.8754], ["O", "2i", 0.1724, 0.9552, 0.5856], ["O", "2i", 0.223, 0.0617, 0.8896], ["O", "2i", 0.3248, 0.3411, 0.6648], ["O", "2i", 0.3724, 0.6447, 0.4534], ["O", "2i", 0.441, 0.7851, 0.0401], ["Cl", "2i", 0.2351, 0.4138, 0.0203]], "relaxed_in": "r²SCAN+rVV10", "starting_structure": "a measured one from the Crystallography Open Database"}, "ground_state": {"method": "r²SCAN+rVV10", "program": "our DFT code", "energy_above_hull_meV_per_atom": 247, "magnetic_order": "none"}, "notes_on_the_results": {"notes": ["The remaining notes are on the crystal's structure and ground state.", "Its volume ends 6% smaller than in the measured structure from which it began. The calculation leaves out thermal and zero-point expansion."]}, "run_times": {"this_property": ["Our DFT code, r²SCAN+rVV10 single point with Bader charges (62 atoms, 48 k-points): 92 s on 16 vCPUs (Intel Xeon)."]}}